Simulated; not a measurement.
{"title": "SiCl₂(g) + CH₃* → CH₂(SiHCl₂)*, at a surface Si atom on otherwise H-covered 4H-SiC(0001)", "sort": "insertion in a surface bond", "process": "epitaxy on 4H-SiC from the vapour, or its doping, pretreatment or contamination", "equation": "SiCl₂(g) + CH₃* → CH₂(SiHCl₂)*", "surface": "H-covered 4H-SiC(0001): the face that ends in Si. Each dangling bond bears H, except at the reacting site. The site is two neighbouring top atoms (Si and Si), of which the first bears CH₃ and the second H. The step takes place at the first of those two atoms. In the equation, * marks a group on the surface.", "molecules": ["dichlorosilylene"], "series": [{"series": "insertion in a surface bond, as the reaction changes (crystal: 4H-SiC; face: (0001); cover of the other sites: H; other atom's group: H; at a surface Si atom)", "what_changes": "the reaction", "here": "SiCl₂(g) + CH₃* → CH₂(SiHCl₂)*"}, {"series": "insertion in a surface bond, as the face changes (reaction: SiCl₂(g) + CH₃* → CH₂(SiHCl₂)*; crystal: 4H-SiC; cover of the other sites: H; other atom's group: H)", "what_changes": "the face", "here": "(0001), at a surface Si atom"}], "method": {"slab": "The slab has 8 atomic layers, and was built at the bulk's r²SCAN+rVV10 lattice constants. Its lowest two layers are held, as is the underside's ending of H. The top's reconstruction and cover were chosen, and weren't tested against others. For this record DFT relaxed all but the 36 held atoms of the slab's 123 (Si₄₈C₄₉H₂₆), in a periodic cell of 10.65 by 10.65 Å at 120° (0.98 nm²) that is 27.5 Å high.", "dft": "Plane-wave PAW DFT in our DFT code, with a cutoff of 510 eV (around which the plane waves fade out), a 2×2 mesh of k-points shifted from Γ by 0.5 and 0.5 of a step, Gaussian smearing of 0.02 eV and a dipole correction. Each gas is one molecule in a box, at the same cutoff. Structures were converged on r²SCAN+rVV10's own forces, to 0.03 eV/Å unless a doubt says otherwise, by our optimiser, in which a learned potential only chooses the next point. Each energy is then a single point with a search for lower electronic states, magnetic ones included. The values in HSE06-D3(BJ), rev-vdW-DF2, RPBE and ωB97M-V are such single points on r²SCAN+rVV10's structures, and not those methods' own minima or saddles. RPBE has no dispersion term, so can put a state that dispersion binds, as it does a large adsorbed molecule, far too high.", "search": "Paths were searched with the potential PET-MAD (PET-MAD-S 1.6, learned from r²SCAN without spin), with D3(BJ) added. From 3 choices of reacting atoms it relaxed 112 poses with the bonds half made, tried to climb from 19 of them to saddles, and drove the bonds from 10 other starts, and found 12 paths, repeats included. 4 of the lowest paths were then tried in DFT. The record gives one that runs downhill from the gas if there is one, and otherwise the lowest, preferring those without side reactions. Each saddle has a negative curvature in DFT, and was followed down on both sides. A lower path, or another reaction altogether, may exist. Any barrier between the gas and the path's start wasn't searched for in DFT.", "clusters": "A value “on a cluster” is the slab's in ωB97M-V, plus the named method's less ωB97M-V's on CH6Cl2Si2, which is cut from each structure around the reacting atoms, with H on its 3 cut bonds. A gas is its own cluster. Those runs are our DFT code's, all-electron and scalar-relativistic, with the functionals in x2c-TZVPPall with added diffuse functions, and with no counterpoise correction. CCSD(T) is on restricted Hartree–Fock orbitals, with a frozen core and frozen natural orbitals, in x2c-TZVPPall, and MP2 adds the step to x2c-QZVPPall with diffuse functions, without extrapolating. Whatever the cluster leaves out, such as most of a molecule's binding by dispersion, stays the hybrid's. As a test of the cut, the change from r²SCAN+rVV10 to ωB97M-V in the barrier differs by 0.05 eV between cluster and slab, or 2% of that value.", "zero_point_terms": "They are harmonic, from the vibrations of 8 atoms at and around the reacting bonds, with all the others held. Each is for r²SCAN+rVV10's own states, and needn't suit a method whose value is between others.", "warnings": "The optimiser's points go through the program's interface for dynamics, which can warn of a trajectory's energy whenever the search jumps to an unrelated structure. A real change of electronic state at a given structure shows against its single point, and is then listed as a doubt."}, "known_errors": ["This sort of step hasn't been checked against measurements. Where 17 of our saddles' energies from the gas were set against experiments, mostly for small molecules on silicon and metals, r²SCAN+rVV10 was off by 0.38 eV on average (70% of their mean size), and too low in 16. On the same structures the error was 0.30 eV (55%) in rev-vdW-DF2, 0.28 eV (51%) in RPBE.", "In 94 random steps of this kind, a second search with two to four times the tries found a path more than 0.1 eV lower, or one with no barrier, in 6, where barriers averaged 1.0 eV. Six slower ones hadn't ended, and neither search can find a mechanism that wasn't among its routes.", "On our structures, mostly of non-metals, VASP's single points repeated 133 of r²SCAN+rVV10's barriers to 0.008 eV on average (1% of their mean size), and 159 reaction energies to 0.012 eV (1%). A finer k-mesh moved such values by under 0.01 eV on average (under 1%), and by 0.17 eV at most.", "Energies are electronic ones, extrapolated to no smearing, with no zero-point, thermal or entropy terms and no spin–orbit coupling. They hold for this slab and coverage, and the slab's size wasn't varied for this case."], "reacting_bonds": {"site_and_mechanism": "the Si atom enters the C–H bond", "bonds_to_form": ["Si124–C120", "Si124–H122"], "bonds_to_break": ["C120–H122"]}, "outcome": "One saddle was found on the path.", "values": [{"quantity": "barrier", "definition": "The energy of the saddle less that of the adsorbed complex. The path itself starts 0.14 eV above the latter, and no barrier between those two was calculated.", "eV": {"r²SCAN+rVV10": 1.89, "CCSD(T) on a cluster": 2.16, "HSE06-D3(BJ)": 2.12, "rev-vdW-DF2": 1.98, "RPBE": 1.99, "ωB97M-V": 2.33}, "agreement": "The slab's 4 methods with dispersion span 0.44 eV, or 23% of r²SCAN+rVV10's value.", "zero_point_term_to_add_eV": {"r²SCAN+rVV10": -0.11}}, {"quantity": "saddle's energy from the gas", "definition": "The energy of the saddle less that of the reactants apart. It's negative where the saddle lies below the gas's level.", "eV": {"r²SCAN+rVV10": 1.52, "CCSD(T) on a cluster": 1.8, "HSE06-D3(BJ)": 1.56, "rev-vdW-DF2": 1.63, "RPBE": 2.15, "ωB97M-V": 1.97}, "agreement": "The slab's 4 methods with dispersion agree on the sign, and span 0.45 eV, or 30% of r²SCAN+rVV10's value. RPBE, without dispersion, has the same sign as r²SCAN+rVV10.", "zero_point_term_to_add_eV": {"r²SCAN+rVV10": -0.09}}, {"quantity": "reverse barrier", "definition": "The energy of the saddle less that of the path's end.", "eV": {"r²SCAN+rVV10": 3.17, "CCSD(T) on a cluster": 3.38, "HSE06-D3(BJ)": 3.29, "rev-vdW-DF2": 2.94, "RPBE": 2.92, "ωB97M-V": 3.46}, "agreement": "The slab's 4 methods with dispersion span 0.52 eV, or 16% of r²SCAN+rVV10's value.", "zero_point_term_to_add_eV": {"r²SCAN+rVV10": -0.1}}, {"quantity": "largest rise", "definition": "Each method's own largest rise from one state to a later one, between the reactants and the products, among the states that it calculated. In r²SCAN+rVV10 it's from the adsorbed complex to the saddle.", "eV": {"r²SCAN+rVV10": 1.89, "CCSD(T) on a cluster": 2.16, "HSE06-D3(BJ)": 2.12, "rev-vdW-DF2": 1.98, "RPBE": 2.15, "ωB97M-V": 2.33}, "agreement": "The slab's 4 methods with dispersion span 0.44 eV, or 23% of r²SCAN+rVV10's value.", "zero_point_term_to_add_eV": {"r²SCAN+rVV10": -0.11}}, {"quantity": "adsorption energy", "definition": "The energy of the adsorbed complex less that of the reactants apart. It's negative where the gas binds, before it reacts. Only places near the reacting sites were searched.", "eV": {"r²SCAN+rVV10": -0.37, "CCSD(T) on a cluster": -0.36, "HSE06-D3(BJ)": -0.56, "rev-vdW-DF2": -0.35, "RPBE": 0.16, "ωB97M-V": -0.36}, "agreement": "The slab's 4 methods with dispersion agree on the sign, and span 0.21 eV, or 57% of r²SCAN+rVV10's value. RPBE, without dispersion, has the opposite sign to r²SCAN+rVV10.", "zero_point_term_to_add_eV": {"r²SCAN+rVV10": 0.02}}, {"quantity": "reaction energy", "definition": "The energy of the path's end less that of the reactants apart. It's negative where the step releases energy. The product is the minimum in which this path ends, and may not be the lowest.", "eV": {"r²SCAN+rVV10": -1.64, "CCSD(T) on a cluster": -1.58, "HSE06-D3(BJ)": -1.73, "rev-vdW-DF2": -1.31, "RPBE": -0.77, "ωB97M-V": -1.49}, "agreement": "The slab's 4 methods with dispersion agree on the sign, and span 0.42 eV, or 26% of r²SCAN+rVV10's value. RPBE, without dispersion, has the same sign as r²SCAN+rVV10.", "zero_point_term_to_add_eV": {"r²SCAN+rVV10": 0.01}}], "rate_constants": {"about": "log₁₀ of rates in s⁻¹ over one saddle at one site, by harmonic transition-state theory. Each takes its method's energies, and r²SCAN+rVV10's quantum vibrations of the atoms that the zero-point terms cover, with those under 50 cm⁻¹ raised to that. The spread is that of the methods with dispersion. It isn't the whole error, since tunnelling, other paths, anharmonic motion and the other atoms' entropy are left out. None is given where a barrier is too low for the theory, or from a molecule that the method binds by under 3kT. They haven't been checked against measurements, and aren't rates of growth or etching.", "tables": [{"of": "From the gas over the saddle. It's for a free site and an ideal gas at 1 Torr, and holds while adsorbed molecules mostly desorb again. None is given where they would mostly fill the site.", "rates": [{"celsius": 1100, "log10_per_second": {"r²SCAN+rVV10": -3.8, "CCSD(T) on a cluster": -4.8, "HSE06-D3(BJ)": -3.9, "rev-vdW-DF2": -4.2, "RPBE": -6.1, "ωB97M-V": -5.4}, "spread_in_decades": 1.6}, {"celsius": 1350, "log10_per_second": {"r²SCAN+rVV10": -2.8, "CCSD(T) on a cluster": -3.7, "HSE06-D3(BJ)": -2.9, "rev-vdW-DF2": -3.2, "RPBE": -4.8, "ωB97M-V": -4.2}, "spread_in_decades": 1.4}, {"celsius": 1600, "log10_per_second": {"r²SCAN+rVV10": -2.1, "CCSD(T) on a cluster": -2.8, "HSE06-D3(BJ)": -2.2, "rev-vdW-DF2": -2.4, "RPBE": -3.8, "ωB97M-V": -3.3}, "spread_in_decades": 1.2}]}, {"of": "From the adsorbed complex over the saddle. The molecule can desorb instead, so this doesn't rank gases by how readily they react.", "rates": [{"celsius": 1100, "log10_per_second": {"r²SCAN+rVV10": null, "CCSD(T) on a cluster": null, "HSE06-D3(BJ)": 4.6, "rev-vdW-DF2": null, "RPBE": null, "ωB97M-V": null}}, {"celsius": 1350, "log10_per_second": {"r²SCAN+rVV10": null, "CCSD(T) on a cluster": null, "HSE06-D3(BJ)": 5.8, "rev-vdW-DF2": null, "RPBE": null, "ωB97M-V": null}}, {"celsius": 1600, "log10_per_second": {"r²SCAN+rVV10": null, "CCSD(T) on a cluster": null, "HSE06-D3(BJ)": 6.7, "rev-vdW-DF2": null, "RPBE": null, "ωB97M-V": null}}]}, {"of": "Backwards from the path's end over the saddle.", "rates": [{"celsius": 1100, "log10_per_second": {"r²SCAN+rVV10": 2.4, "CCSD(T) on a cluster": 1.6, "HSE06-D3(BJ)": 1.9, "rev-vdW-DF2": 3.2, "RPBE": 3.3, "ωB97M-V": 1.3}, "spread_in_decades": 1.9}, {"celsius": 1350, "log10_per_second": {"r²SCAN+rVV10": 4.2, "CCSD(T) on a cluster": 3.5, "HSE06-D3(BJ)": 3.8, "rev-vdW-DF2": 4.9, "RPBE": 5.0, "ωB97M-V": 3.3}, "spread_in_decades": 1.6}, {"celsius": 1600, "log10_per_second": {"r²SCAN+rVV10": 5.5, "CCSD(T) on a cluster": 4.9, "HSE06-D3(BJ)": 5.2, "rev-vdW-DF2": 6.1, "RPBE": 6.2, "ωB97M-V": 4.7}, "spread_in_decades": 1.4}]}]}, "states": {"about": "All of these are r²SCAN+rVV10's, unless a key names another method. An atom's number is its place in the cell, and a bonded neighbour is any atom within about 1.3 times the sum of the covalent radii, which at a saddle can be a mere contact. Energies count from the surface before the step, with any arriving gas far away. An imaginary wavenumber is from DFT's curvature along a direction that the optimiser's model gave, so its size is a lower limit. Stiff vibrations are the harmonic ones above 1300 cm⁻¹, of the atoms around the reacting bonds alone. A slab's gap and edges are those of the whole thin slab at its k-points, surface states and underside included, so they aren't the material's own. Those points omit Γ, so they can overstate even the slab's gap, and serve only to compare states. Where a molecule has no bound empty level, its LUMO is a state of its box. The dipole is the whole cell's, and is positive where its positive end is on top.", "in_order": [{"state": "the surface before the step", "is": "a minimum", "lengths_Å": {"C120–H122": 1.09}, "stiff_vibrations_per_cm": [1442, 1446, 3038, 3117, 3118], "bonded_neighbours_Å": {"C120": "H122 1.09, H123 1.09, H121 1.09, Si5 1.87", "H122": "C120 1.09"}, "bader_charges_e": {"C120": -0.78, "H122": 0.02}, "gap_eV": {"r²SCAN+rVV10": 3.16, "HSE06-D3(BJ)": 3.76}, "band_edges_from_the_vacuum_eV": {"r²SCAN+rVV10": {"highest_filled": -6.0, "lowest_empty": -2.84}, "HSE06-D3(BJ)": {"highest_filled": -6.38, "lowest_empty": -2.62}}, "dipole_e_Å": -0.89}, {"state": "the arriving gas", "is": "a molecule of SiCl₂", "bonded_neighbours_Å": {"Si124": "Cl125 2.08, Cl126 2.08"}, "bader_charges_e": {"Si124": 1.51}, "homo_lumo_gap_eV": {"r²SCAN+rVV10": 3.3, "HSE06-D3(BJ)": 4.12}}, {"state": "the adsorbed complex", "is": "a minimum off the path, the lowest that was found with the gas whole, which may lie at another site", "energy_eV": -0.37, "lengths_Å": {"Si124–H117": 2.19, "Si124–Si11": 3.69}, "stiff_vibrations_per_cm": [1440, 1441, 3034, 3111, 3115], "bonded_neighbours_Å": {"Si11": "H117 1.53, C21 1.87, C24 1.87, C13 1.87", "H117": "Si11 1.53", "Si124": "Cl126 2.10, Cl125 2.10"}, "bader_charges_e": {"Si11": 2.85, "H117": -0.68, "Si124": 1.49, "sum over the atoms from the gas": -0.04}, "gap_eV": {"r²SCAN+rVV10": 2.98, "HSE06-D3(BJ)": 3.63}, "dipole_e_Å": -1.14}, {"state": "the path's start", "is": "a minimum", "energy_eV": -0.23, "lengths_Å": {"Si124–C120": 3.53, "Si124–H122": 2.75, "C120–H122": 1.09}}, {"state": "the saddle", "is": "a saddle", "energy_eV": 1.52, "lengths_Å": {"Si124–C120": 2.26, "Si124–H122": 1.5, "C120–H122": 1.69}, "angles_deg": {"H122–C120–Si124": 42, "C120–H122–Si124": 90}, "imaginary_wavenumber_per_cm": 1291, "stiff_vibrations_per_cm": [1348, 2148, 3027, 3118], "bonded_neighbours_Å": {"C120": "H123 1.09, H121 1.10, Si5 1.87, Si124 2.26", "H122": "Si124 1.50", "Si124": "H122 1.50, Cl125 2.05, Cl126 2.05, C120 2.26"}, "bader_charges_e": {"C120": -1.09, "H122": -0.35, "Si124": 2.16, "sum over the atoms from the gas": 0.62}, "gap_eV": {"r²SCAN+rVV10": 2.67, "HSE06-D3(BJ)": 3.22}, "dipole_e_Å": -1.07}, {"state": "the path's end", "is": "a minimum", "energy_eV": -1.64, "lengths_Å": {"Si124–C120": 1.86, "Si124–H122": 1.47, "C120–H122": 2.87}, "stiff_vibrations_per_cm": [1372, 2296, 3005, 3049], "bonded_neighbours_Å": {"C120": "H123 1.10, H121 1.10, Si124 1.86, Si5 1.89", "H122": "Si124 1.47", "Si124": "H122 1.47, C120 1.86, Cl126 2.05, Cl125 2.05"}, "bader_charges_e": {"C120": -1.51, "H122": -0.68, "Si124": 2.93, "sum over the atoms from the gas": 1.36}, "gap_eV": {"r²SCAN+rVV10": 3.15, "HSE06-D3(BJ)": 3.76}, "dipole_e_Å": -1.21}]}, "structures": {"about": "Positions in Å of the reacting groups and the atoms that hold them, with the vacuum along +z. The slab is periodic in its plane, so two bonded atoms may be printed a cell apart. The minima and saddles are r²SCAN+rVV10's.", "the path's start": "Si5 1.78 3.08 15.28; C120 1.75 3.07 17.16; H121 2.07 4.03 17.57; H122 0.73 2.87 17.51; H123 2.39 2.30 17.58; Si124 -0.60 4.06 19.60; Cl125 0.78 3.07 20.80; Cl126 0.25 5.96 19.48", "the saddle": "Si5 1.76 3.08 15.30; C120 1.82 3.07 17.17; H121 2.38 3.94 17.51; H122 0.21 2.79 17.60; H123 2.31 2.16 17.52; Si124 0.49 3.29 18.98; Cl125 1.72 2.24 20.24; Cl126 0.75 5.29 19.33", "the path's end": "Si5 1.76 3.08 15.30; C120 1.88 3.02 17.19; H121 2.72 3.68 17.46; H122 -0.73 2.98 18.36; H123 2.27 2.01 17.39; Si124 0.68 3.28 18.58; Cl125 1.30 2.06 20.11; Cl126 0.79 5.22 19.25"}, "run_times": ["relaxations with the learned potential PET-MAD and D3(BJ) (123 atoms): 26 s on 8 vCPUs (Intel Xeon).", "search for the step's paths with the learned potential PET-MAD and D3(BJ) (126 atoms): 2,376 s on 16 vCPUs (AMD EPYC).", "r²SCAN+rVV10 relaxation in our DFT code, with the learned potential PET-MAD choosing the steps, 4 runs (123 to 126 atoms): 41 to 122 s each on 16 vCPUs (AMD EPYC, Intel Xeon).", "r²SCAN+rVV10 single point in our DFT code, with a search for lower electronic states, 7 runs (123 to 126 atoms): 103 to 610 s each on 16 vCPUs (AMD EPYC, AMD EPYC 9755, Intel Xeon).", "r²SCAN+rVV10 relaxation of a molecule in our DFT code, with the learned potential PET-MAD choosing the steps (3 atoms): 15 s on 8 vCPUs (AMD EPYC).", "r²SCAN+rVV10 single point of a molecule in our DFT code, with a search for lower electronic states (3 atoms): 24 s on 8 vCPUs (AMD EPYC).", "r²SCAN+rVV10 search for saddles and their ends in our DFT code, with the learned potential PET-MAD choosing the steps (126 atoms): 1,172 s on 16 vCPUs (Intel Xeon).", "rev-vdW-DF2 single point of a molecule in our DFT code, with a search for lower electronic states (3 atoms): 11 s on 8 vCPUs (AMD EPYC).", "RPBE single point of a molecule in our DFT code, with a search for lower electronic states (3 atoms): 6 s on 8 vCPUs (AMD EPYC).", "HSE06-D3(BJ) single point of a molecule in our DFT code, with a search for lower electronic states (3 atoms): 16 s on 8 vCPUs (AMD EPYC).", "ωB97M-V single point of a molecule in our DFT code, with a search for lower electronic states (3 atoms): 31 s on 8 vCPUs (AMD EPYC).", "rev-vdW-DF2 single point in our DFT code, with a search for lower electronic states (123 atoms): 86 s on 16 vCPUs (AMD EPYC).", "RPBE single point in our DFT code, with a search for lower electronic states (123 atoms): 44 s on 16 vCPUs (AMD EPYC).", "HSE06-D3(BJ) single point in our DFT code, with a search for lower electronic states (123 atoms): 594 s on 16 vCPUs (Intel Xeon).", "ωB97M-V single point in our DFT code, with a search for lower electronic states (123 atoms): 1,367 s on 16 vCPUs (AMD EPYC).", "rev-vdW-DF2 single points on 3 structures in our DFT code, with a search for lower electronic states (126 atoms): 323 s on 16 vCPUs (AMD EPYC 9755).", "RPBE single points on 3 structures in our DFT code, with a search for lower electronic states (126 atoms): 310 s on 16 vCPUs (Intel Xeon).", "HSE06-D3(BJ) single points on 3 structures in our DFT code, with a search for lower electronic states (126 atoms): 1,850 s on 16 vCPUs (Intel Xeon).", "ωB97M-V single points on 3 structures in our DFT code, with a search for lower electronic states (126 atoms): 9,668 s on 16 vCPUs (AMD EPYC 9755).", "r²SCAN+rVV10 force constants by finite differences in our DFT code, 4 runs (123 to 126 atoms): 406 to 764 s each on 16 vCPUs (AMD EPYC, Intel Xeon).", "r²SCAN+rVV10 force constants by finite differences in our DFT code (3 atoms): 42 s on 8 vCPUs (AMD EPYC).", "single points of a molecule or a capped cluster in HSE06-D3(BJ), ωB97M-V, r²SCAN+rVV10, in a triple-zeta basis, in our DFT code, 5 runs (3 to 11 atoms): 6 to 9 s each on 8 vCPUs (AMD EPYC, Intel Xeon).", "CCSD(T) of a molecule or a capped cluster in a triple-zeta basis, with MP2 in a quadruple-zeta one, in our DFT code, 5 runs (3 to 11 atoms): 10 to 58 s each on 8 vCPUs (Intel Xeon)."]}